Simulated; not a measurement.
{"formula": "Bi2MgO6", "space_group": "P4_2/mnm", "property": "electric field gradients and quadrupole couplings", "method": {"name": "r²SCAN", "program": "dft", "known_error": "In our tests on 74 crystals, 83 quadrupole couplings of various elements lay typically 10% from the measured ones, and within 25% four times in five, though small ones can be far off."}, "notes": ["The gradients are for atoms at rest. Vzz is the tensor's principal value of largest size. A coupling is the size of eQVzz/h, for the isotope's tabulated quadrupole moment Q (Stone, IAEA, INDC(NDS)-0833, 2021, and for Bi arXiv:2503.19488). A site's number counts its element's sites in the structure's order. The gradients are calculated with harder PAW data than usual, which can change the gradients at elements other than Bi by about a tenth.", "Spin–orbit coupling is left out, which can move the gradients at and beside Bi. In our tests it moved some heavy elements' by next to nothing, and Bi's in Bi₂Se₃ by over half.", "The remaining notes are on the crystal's structure and ground state.", "The ground state's two gaps alone don't show whether spin–orbit coupling has inverted the bands."], "caution": "Some of these results are doubtful; see the notes after them.", "structure": {"cell": {"a": 4.843, "c": 9.762}, "sites": [["Bi", "4e", 0, 0, 0.333], ["Mg", "2a", 0, 0, 0], ["O", "4f", 0.3035, 0.3035, 0], ["O", "8j", 0.3075, 0.3075, 0.3344]], "relaxed_in": "r²SCAN", "starting_structure": "a calculated one from the Materials Project"}, "values": {"sites": {"Bi": {"Vzz_1e21_V_per_m2": -12.8, "asymmetry": 0.82, "Vzz_axis": "along c", "isotope": "209Bi", "quadrupole_coupling_size_MHz": 131, "highest_NQR_line_MHz": 20.6}, "Mg": {"Vzz_1e21_V_per_m2": 0.67, "asymmetry": 0.63, "isotope": "25Mg", "quadrupole_coupling_size_MHz": 3.23, "highest_NQR_line_MHz": 0.91}, "O1": {"Vzz_1e21_V_per_m2": -12.2, "asymmetry": 0.78, "isotope": "17O", "quadrupole_coupling_size_MHz": 7.55, "highest_NQR_line_MHz": 2.07}, "O2": {"Vzz_1e21_V_per_m2": 12.1, "asymmetry": 0.93, "isotope": "17O", "quadrupole_coupling_size_MHz": 7.48, "highest_NQR_line_MHz": 2.0}}}, "ground_state": {"method": "r²SCAN", "program": "dft", "energy_above_hull_meV_per_atom": 14, "magnetic_order": "none"}, "notes_on_the_results": {"notes": ["By Löwdin's projections, Bi's p orbital along the axis of Vzz holds 0.55 electrons, and the two across it 0.55 each on average. These counts move charge from anions to cations, so they compare only between sites with like neighbours, and to about 0.03 electron. So small an imbalance says little about the gradient.", "Where the asymmetry is near 1, Vzz's sign and axis say little.", "The remaining notes are on the crystal's structure and ground state.", "In r²SCAN, a gap as narrow as this crystal's is often half the real one, or less."]}, "run_times": {"this_property": ["r²SCAN single point with electric field gradients (18 atoms, 192 k-points, 800 eV cutoff): 14 s on 4 vCPUs (AMD EPYC).", "r²SCAN single point (18 atoms, 192 k-points): 9 s on 4 vCPUs (AMD EPYC).", "Together these used 92 vCPU-seconds."]}}